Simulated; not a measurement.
{"formula": "Ag2GeTeS2", "space_group": "Imm2", "property": "lattice thermal conductivity", "of": {"temperature_K": 300}, "method": {"name": "harmonic phonons by finite displacements in r²SCAN+rVV10", "program": "Our DFT code for the forces and phonopy 4.13 for the interpolation, with our own scripts for the force constants and sums", "known_error": "In our tests of r²SCAN, 11 of 136 crystals with a measured structure had an imaginary mode, and in 7 crystals whose lowest mode was at 20i to 73i cm⁻¹, VASP's lay within 9 cm⁻¹ of it."}, "notes": ["Wavevectors q are in the reciprocal axes of the conventional cell.", "The values leave out spin–orbit coupling.", "The remaining notes are on the crystal's structure and ground state.", "r²SCAN+rVV10 puts Cu's and Ag's filled d levels too high, so such a compound's gap is typically 0.6 to 1.1 eV too narrow, and can close."], "caution": "Some of these results are doubtful; see the notes after them.", "structure": {"cell": {"a": 4.113, "b": 11.938, "c": 6.065}, "sites": [["Ag", "4d", 0, 0.3204, 0], ["Ge", "2a", 0, 0, 0.0779], ["Te", "2b", 0, 0.5, 0.3006], ["S", "4d", 0, 0.1577, 0.2643]], "relaxed_in": "r²SCAN+rVV10", "starting_structure": "a calculated one, made by putting other elements into a structure from the Materials Project or the Crystallography Open Database and relaxing it with the learned potential PET-OMat"}, "values": {"conductivity_W_per_m_K": null}, "ground_state": {"method": "r²SCAN+rVV10", "program": "our DFT code", "energy_above_hull_meV_per_atom": 37, "magnetic_order": "none"}, "notes_on_the_results": {"notes": ["No conductivity was calculated, since the Boltzmann equation needs every phonon to be real.", "There are imaginary modes at 1 of the 5 wavevectors that were calculated. The lowest calculated mode is 8i cm⁻¹ at q = (1/2, 1/2, 0). It has 71% of its kinetic energy on Ag and 25% on Te. Ag moves furthest. So the crystal would probably distort at 0 K, unless zero-point motion prevents it. Heat can make such a structure stable, which harmonic phonons can't show."]}, "run_times": {"this_property": ["Our DFT code, r²SCAN+rVV10 single point (6 atoms, 384 k-points): 22 s on 4 vCPUs (AMD EPYC).", "Our DFT code, r²SCAN+rVV10 single point, 49 runs: from 11 s (6 atoms, 384 k-points) to 28 s (12 atoms, 192 k-points) on 16 vCPUs (AMD EPYC), summing to 17 min.", "Our DFT code, r²SCAN DFPT permittivity and Born charges with their ground state (6 atoms, 240 k-points, further k-points of its own for the field's response): 43 s on 16 vCPUs (AMD EPYC).", "phonopy, phonon spectrum and thermal properties from given force constants (6 atoms): 3 s on 4 vCPUs (AMD EPYC).", "phonopy, phonon density of states from given force constants (6 atoms): 2 s on 4 vCPUs (Intel Xeon).", "Together these used 4.8 vCPU-hours."]}}